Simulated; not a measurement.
{"material": "amorphous TiO₂ on 3C-SiC", "family": "amorphous insulators on silicon, germanium and other cubic channels", "design": {"channel": "3C-SiC", "host": "Ti", "guest": null, "share": 0.4, "nitrogen": 0}, "what": "one periodic stack of amorphous TiO₂ and 3C-SiC(001), with two interfaces", "formula": "Ti28C60O76Si70", "method": "A stack is periodic, with two abrupt interfaces on 3C-SiC(001), and has no native oxide, interlayer, hydrogen or fixed charge. Both of the channel's faces end in Si. The insulator has just enough extra anions to take the electrons of the faces' cut bonds. The insulator was melted and quenched between the faces by the learned potential PET-MAD, with every mass set to 25 u, under restraints that keep the channel whole, its back bonds free of anions, the anions apart and the film unpolarised. Then r²SCAN relaxed it for up to about eight steps at one k-point, with the channel's inner planes held, and lined up the two sides by the potentials at their atoms. The insulator's edges are medians over 6 cells of the glass alone, which PET-MAD quenched and r²SCAN relaxed. They are from PBE0 with 1/ε∞ of exact exchange, in one snapshot of PET-MAD's zero-point and 300 K vibrations. The channel's edges are HSE06's at r²SCAN's lattice, with the valence edge raised as spin–orbit coupling raises r²SCAN's. The code is our DFT code, but for the channel's lattice and spin–orbit shift and the glass's ε∞, which are VASP's.", "check_against_measurements": {"summary": "This method failed its check, against internal photoemission from one group on 12 channels and photoemission from seven groups on silicon. Between channels, a change in the insulator's conduction edge over the channel's valence edge was 0.68 eV off (root mean square), where 0.5 was allowed and predicting no change gives 0.70. A change of insulator was 0.69 eV off for electrons, against 0.64, and 0.87 for holes, against 0.92. Without silica, both were about twice as far off as predicting no change. Against internal photoemission, the conduction edges of insulators other than silica lay 0.5 eV too low on silicon, on average, and 0.5 eV too high on germanium. Barriers for holes were 0.7 eV too high on average, and Al₂O₃'s and HfO₂'s on silicon 0.9 to 2.3 eV too high. Nine of the alloy channels weren't compared, SiGe among them. The channel's gap, which the barrier for electrons subtracts, is unchecked, as are the density, the permittivity and the bonds.", "properties": {}}, "caveats": ["The potential feels no long-range field, and it sets where the ions near the interface end up, and so the interface's dipole. Melting eight pairs again in r²SCAN moved their mean barriers by up to 0.7 eV, and the standard errors leave that out.", "A stack has a gap if r²SCAN gives it over 0.3 eV at its one k-point. The others are averaged in, and the mean is unsound if they are the majority.", "By our own rule, a cell is partly crystallised if its cations' strongest Bragg peak is over half a perfect crystal's. Glassy ones have 0.15 to 0.4 of it, and some lie between.", "The hybrid's gaps of these glasses can miss those of real films by about 2 eV either way. Silica's is 9.9 eV against a measured 8.9 (Afanas'ev and Stesmans, 2000)."], "this_stack": {"electron_barrier_ev": 0.757, "hole_barrier_ev": 1.683, "r2scan_gap_at_one_k_point_ev": 1.975}, "mean_of_all_stacks": {"electron_barrier_ev": 0.637, "hole_barrier_ev": 1.802, "percent_with_a_gap": 90.0}, "partly_crystallised": false, "strongest_bragg_peak_of_the_cations": 0.317, "mean_atom_of_the_channel_faces": {"bonds_to_insulator_anions": 2.05, "bonds_to_insulator_cations": 0.0, "bonds_along_the_face": 0.0, "share_with_under_four_bonds": 0.0}, "largest_force_left_ev_angstrom": 0.092, "quench_ps": 13.8, "structure_from_learned_potential": {"lattice_angstrom": [[8.708, 4.354, 0.0], [-4.354, 8.708, 0.0], [0.0, 0.0, 31.952]], "sites_fractional": [["Si", 0.03, 0.0205, 0.4135], ["Si", 0.3172, 0.1046, 0.405], ["Si", 0.1787, 0.3945, 0.4051], ["Si", 0.4652, 0.483, 0.4128], ["Si", 0.3909, 0.7967, 0.4067], ["Si", 0.6796, 0.8812, 0.415], ["Si", 0.6031, 0.2014, 0.4085], ["Si", 0.8941, 0.2991, 0.4078], ["Si", 0.8273, 0.6096, 0.4121], ["Si", 0.1105, 0.7048, 0.4057], ["C", 0.2487, 0.2496, 0.3727], ["C", 0.3544, 0.9492, 0.3729], ["C", 0.4471, 0.6421, 0.3767], ["C", 0.5454, 0.3506, 0.376], ["C", 0.6536, 0.0431, 0.3785], ["C", 0.7498, 0.7479, 0.3773], ["C", 0.848, 0.454, 0.3763], ["C", 0.9533, 0.1503, 0.3755], ["C", 0.0514, 0.8601, 0.3769], ["C", 0.1464, 0.5506, 0.3724], ["Si", 0.0991, 0.1989, 0.3398], ["Si", 0.2004, 0.9027, 0.3404], ["Si", 0.2992, 0.5977, 0.3401], ["Si", 0.3994, 0.3007, 0.34], ["Si", 0.5049, 0.9985, 0.3407], ["Si", 0.6004, 0.6956, 0.3423], ["Si", 0.6972, 0.4032, 0.342], ["Si", 0.8021, 0.0961, 0.3424], ["Si", 0.8993, 0.8043, 0.3424], ["Si", 0.9964, 0.5007, 0.34], ["C", 0.15, 0.05, 0.3066], ["C", 0.45, 0.15, 0.3066], ["C", 0.35, 0.45, 0.3066], ["C", 0.65, 0.55, 0.3066], ["C", 0.55, 0.85, 0.3066], ["C", 0.85, 0.95, 0.3066], ["C", 0.75, 0.25, 0.3066], ["C", 0.05, 0.35, 0.3066], ["C", 0.95, 0.65, 0.3066], ["C", 0.25, 0.75, 0.3066], ["Si", 0.0, 0.0, 0.2725], ["Si", 0.3, 0.1, 0.2725], ["Si", 0.2, 0.4, 0.2725], ["Si", 0.5, 0.5, 0.2725], ["Si", 0.4, 0.8, 0.2725], ["Si", 0.7, 0.9, 0.2725], ["Si", 0.6, 0.2, 0.2725], ["Si", 0.9, 0.3, 0.2725], ["Si", 0.8, 0.6, 0.2725], ["Si", 0.1, 0.7, 0.2725], ["C", 0.25, 0.25, 0.2385], ["C", 0.35, 0.95, 0.2385], ["C", 0.45, 0.65, 0.2385], ["C", 0.55, 0.35, 0.2385], ["C", 0.65, 0.05, 0.2385], ["C", 0.75, 0.75, 0.2385], ["C", 0.85, 0.45, 0.2385], ["C", 0.95, 0.15, 0.2385], ["C", 0.05, 0.85, 0.2385], ["C", 0.15, 0.55, 0.2385], ["Si", 0.1, 0.2, 0.2044], ["Si", 0.2, 0.9, 0.2044], ["Si", 0.3, 0.6, 0.2044], ["Si", 0.4, 0.3, 0.2044], ["Si", 0.5, 1.0, 0.2044], ["Si", 0.6, 0.7, 0.2044], ["Si", 0.7, 0.4, 0.2044], ["Si", 0.8, 0.1, 0.2044], ["Si", 0.9, 0.8, 0.2044], ["Si", 1.0, 0.5, 0.2044], ["C", 0.15, 0.05, 0.1703], ["C", 0.45, 0.15, 0.1703], ["C", 0.35, 0.45, 0.1703], ["C", 0.65, 0.55, 0.1703], ["C", 0.55, 0.85, 0.1703], ["C", 0.85, 0.95, 0.1703], ["C", 0.75, 0.25, 0.1703], ["C", 0.05, 0.35, 0.1703], ["C", 0.95, 0.65, 0.1703], ["C", 0.25, 0.75, 0.1703], ["Si", 0.0, 0.0, 0.1363], ["Si", 0.3, 0.1, 0.1363], ["Si", 0.2, 0.4, 0.1363], ["Si", 0.5, 0.5, 0.1363], ["Si", 0.4, 0.8, 0.1363], ["Si", 0.7, 0.9, 0.1363], ["Si", 0.6, 0.2, 0.1363], ["Si", 0.9, 0.3, 0.1363], ["Si", 0.8, 0.6, 0.1363], ["Si", 0.1, 0.7, 0.1363], ["C", 0.25, 0.25, 0.1022], ["C", 0.35, 0.95, 0.1022], ["C", 0.45, 0.65, 0.1022], ["C", 0.55, 0.35, 0.1022], ["C", 0.65, 0.05, 0.1022], ["C", 0.75, 0.75, 0.1022], ["C", 0.85, 0.45, 0.1022], ["C", 0.95, 0.15, 0.1022], ["C", 0.05, 0.85, 0.1022], ["C", 0.15, 0.55, 0.1022], ["Si", 0.1014, 0.2012, 0.0705], ["Si", 0.2015, 0.895, 0.0676], ["Si", 0.2959, 0.6006, 0.0652], ["Si", 0.3989, 0.2985, 0.0692], ["Si", 0.5028, 0.9962, 0.0674], ["Si", 0.6015, 0.7027, 0.0666], ["Si", 0.6994, 0.4025, 0.0695], ["Si", 0.7979, 0.1034, 0.0701], ["Si", 0.8961, 0.8021, 0.0677], ["Si", 0.001, 0.5034, 0.0671], ["C", 0.1527, 0.0527, 0.0381], ["C", 0.452, 0.1504, 0.036], ["C", 0.3445, 0.4414, 0.0334], ["C", 0.6487, 0.5475, 0.0343], ["C", 0.5591, 0.8505, 0.0296], ["C", 0.8491, 0.959, 0.0359], ["C", 0.7489, 0.2534, 0.0365], ["C", 0.0534, 0.348, 0.0353], ["C", 0.941, 0.6551, 0.0298], ["C", 0.247, 0.7493, 0.0288], ["Si", 0.9998, 0.0209, 0.007], ["Si", 0.3044, 0.0881, 0.0043], ["Si", 0.2045, 0.3676, 0.9987], ["Si", 0.4951, 0.4968, 0.0024], ["Si", 0.4228, 0.8012, 0.9879], ["Si", 0.7059, 0.9319, 0.9974], ["Si", 0.5971, 0.2116, 0.0032], ["Si", 0.9024, 0.2936, 0.0051], ["Si", 0.7925, 0.5779, 0.9965], ["Si", 0.0842, 0.7312, 0.9967], ["O", 0.9867, 0.1777, 0.5854], ["O", 0.7857, 0.8673, 0.9568], ["Ti", 0.9841, 0.8854, 0.9147], ["O", 0.9341, 0.0503, 0.8945], ["Ti", 0.6493, 0.5304, 0.5911], ["Ti", 0.7409, 0.0641, 0.7715], ["O", 0.6795, 0.1496, 0.6629], ["Ti", 0.6575, 0.9151, 0.609], ["O", 0.0454, 0.6764, 0.9492], ["O", 0.8323, 0.9654, 0.6284], ["O", 0.6936, 0.3417, 0.5968], ["Ti", 0.0429, 0.5188, 0.9169], ["O", 0.5172, 0.8213, 0.9419], ["O", 0.1496, 0.8569, 0.8905], ["O", 0.8607, 0.0947, 0.728], ["O", 0.9518, 0.0417, 0.4577], ["O", 0.8803, 0.3038, 0.6598], ["O", 0.1485, 0.5616, 0.8743], ["O", 0.7875, 0.9016, 0.7947], ["O", 0.4549, 0.1553, 0.4323], ["Ti", 0.4674, 0.8503, 0.5278], ["O", 0.2585, 0.2228, 0.9779], ["O", 0.7195, 0.613, 0.9515], ["O", 0.3029, 0.4087, 0.5214], ["O", 0.4581, 0.4966, 0.5788], ["O", 0.5995, 0.692, 0.7172], ["O", 0.0462, 0.7817, 0.6099], ["O", 0.159, 0.3451, 0.63], ["O", 0.8082, 0.6159, 0.787], ["Ti", 0.2621, 0.7853, 0.6111], ["O", 0.3591, 0.7028, 0.8371], ["O", 0.5235, 0.8438, 0.4346], ["Ti", 0.9763, 0.1088, 0.5116], ["O", 0.4183, 0.8308, 0.5822], ["O", 0.9782, 0.6557, 0.4321], ["O", 0.0679, 0.4406, 0.5619], ["O", 0.6531, 0.8372, 0.5338], ["O", 0.8151, 0.2034, 0.52], ["Ti", 0.5394, 0.7092, 0.6643], ["O", 0.7338, 0.4209, 0.7208], ["O", 0.6498, 0.7243, 0.8539], ["O", 0.749, 0.5959, 0.456], ["O", 0.9219, 0.6881, 0.5277], ["O", 0.6086, 0.0645, 0.5778], ["O", 0.5925, 0.5179, 0.6515], ["O", 0.2498, 0.7512, 0.4318], ["O", 0.5106, 0.2923, 0.696], ["O", 0.5343, 0.4806, 0.4584], ["O", 0.9516, 0.1556, 0.9796], ["O", 0.3427, 0.9533, 0.9777], ["Ti", 0.8745, 0.118, 0.6721], ["O", 0.5748, 0.0579, 0.7445], ["O", 0.0364, 0.7565, 0.815], ["Ti", 0.2197, 0.1486, 0.6311], ["O", 0.1507, 0.1784, 0.5104], ["O", 0.8585, 0.4279, 0.9769], ["Ti", 0.6632, 0.2203, 0.5519], ["O", 0.5556, 0.3564, 0.9766], ["Ti", 0.516, 0.6017, 0.8416], ["Ti", 0.765, 0.7223, 0.4993], ["O", 0.4189, 0.6819, 0.5073], ["Ti", 0.2689, 0.4319, 0.577], ["O", 0.873, 0.7772, 0.8842], ["Ti", 0.8478, 0.7543, 0.8223], ["Ti", 0.7112, 0.4416, 0.9157], ["O", 0.3403, 0.1016, 0.6689], ["O", 0.875, 0.533, 0.604], ["Ti", 0.9802, 0.3455, 0.6078], ["O", 0.0393, 0.3473, 0.4319], ["O", 0.2048, 0.9795, 0.6014], ["Ti", 0.6697, 0.3533, 0.6713], ["O", 0.7208, 0.2569, 0.9115], ["O", 0.1521, 0.438, 0.9563], ["O", 0.6449, 0.0764, 0.9777], ["O", 0.3164, 0.2271, 0.5808], ["O", 0.9706, 0.954, 0.5441], ["O", 0.7483, 0.2526, 0.4318], ["O", 0.6567, 0.9824, 0.8859], ["Ti", 0.1795, 0.7286, 0.85], ["O", 0.351, 0.7234, 0.6575], ["Ti", 0.3323, 0.1913, 0.5241], ["Ti", 0.0066, 0.9681, 0.599], ["O", 0.8787, 0.474, 0.8926], ["Ti", 0.6655, 0.8138, 0.9099], ["Ti", 0.4798, 0.5047, 0.5129], ["O", 0.5427, 0.52, 0.7918], ["Ti", 0.006, 0.6226, 0.574], ["O", 0.3113, 0.441, 0.4316], ["O", 0.7544, 0.1679, 0.8193], ["O", 0.4341, 0.6277, 0.9779], ["O", 0.3888, 0.0164, 0.5135], ["O", 0.0543, 0.079, 0.6567], ["O", 0.0505, 0.8944, 0.977], ["Ti", 0.5187, 0.1073, 0.6918], ["O", 0.2166, 0.6247, 0.5834], ["O", 0.1857, 0.0549, 0.4316], ["O", 0.6566, 0.7217, 0.6129], ["O", 0.5223, 0.2803, 0.5203], ["Ti", 0.7694, 0.1227, 0.8751], ["O", 0.5626, 0.4837, 0.8849], ["Ti", 0.6722, 0.5604, 0.7524], ["O", 0.7674, 0.8637, 0.4576], ["O", 0.5637, 0.9109, 0.6585], ["O", 0.6627, 0.5627, 0.5339]]}, "structure_after_r2scan": {"lattice_angstrom": [[8.708, 4.354, 0.0], [-4.354, 8.708, 0.0], [0.0, 0.0, 31.952]], "sites_fractional": [["Si", 0.0304, 0.021, 0.4133], ["Si", 0.3176, 0.1045, 0.4047], ["Si", 0.1812, 0.395, 0.4048], ["Si", 0.4678, 0.4819, 0.4125], ["Si", 0.3933, 0.7965, 0.4063], ["Si", 0.6824, 0.8824, 0.413], ["Si", 0.6039, 0.2009, 0.4079], ["Si", 0.8955, 0.2994, 0.4073], ["Si", 0.8269, 0.6096, 0.4106], ["Si", 0.1111, 0.7048, 0.4056], ["C", 0.2496, 0.2496, 0.3726], ["C", 0.3552, 0.949, 0.3728], ["C", 0.4488, 0.6416, 0.3767], ["C", 0.5464, 0.3503, 0.3757], ["C", 0.6542, 0.0434, 0.3778], ["C", 0.7503, 0.7475, 0.3762], ["C", 0.8486, 0.4537, 0.376], ["C", 0.9535, 0.1499, 0.3755], ["C", 0.0515, 0.8602, 0.377], ["C", 0.1471, 0.5508, 0.3724], ["Si", 0.0999, 0.1989, 0.3399], ["Si", 0.2008, 0.9031, 0.3406], ["Si", 0.3, 0.5976, 0.3403], ["Si", 0.3998, 0.301, 0.34], ["Si", 0.5049, 0.9984, 0.3406], ["Si", 0.6005, 0.6957, 0.3419], ["Si", 0.6976, 0.4029, 0.3418], ["Si", 0.8024, 0.0965, 0.3422], ["Si", 0.9, 0.804, 0.3421], ["Si", 0.9974, 0.5011, 0.34], ["C", 0.15, 0.05, 0.3066], ["C", 0.45, 0.15, 0.3066], ["C", 0.35, 0.45, 0.3066], ["C", 0.65, 0.55, 0.3066], ["C", 0.55, 0.85, 0.3066], ["C", 0.85, 0.95, 0.3066], ["C", 0.75, 0.25, 0.3066], ["C", 0.05, 0.35, 0.3066], ["C", 0.95, 0.65, 0.3066], ["C", 0.25, 0.75, 0.3066], ["Si", 0.0, 0.0, 0.2725], ["Si", 0.3, 0.1, 0.2725], ["Si", 0.2, 0.4, 0.2725], ["Si", 0.5, 0.5, 0.2725], ["Si", 0.4, 0.8, 0.2725], ["Si", 0.7, 0.9, 0.2725], ["Si", 0.6, 0.2, 0.2725], ["Si", 0.9, 0.3, 0.2725], ["Si", 0.8, 0.6, 0.2725], ["Si", 0.1, 0.7, 0.2725], ["C", 0.25, 0.25, 0.2385], ["C", 0.35, 0.95, 0.2385], ["C", 0.45, 0.65, 0.2385], ["C", 0.55, 0.35, 0.2385], ["C", 0.65, 0.05, 0.2385], ["C", 0.75, 0.75, 0.2385], ["C", 0.85, 0.45, 0.2385], ["C", 0.95, 0.15, 0.2385], ["C", 0.05, 0.85, 0.2385], ["C", 0.15, 0.55, 0.2385], ["Si", 0.1, 0.2, 0.2044], ["Si", 0.2, 0.9, 0.2044], ["Si", 0.3, 0.6, 0.2044], ["Si", 0.4, 0.3, 0.2044], ["Si", 0.5, 1.0, 0.2044], ["Si", 0.6, 0.7, 0.2044], ["Si", 0.7, 0.4, 0.2044], ["Si", 0.8, 0.1, 0.2044], ["Si", 0.9, 0.8, 0.2044], ["Si", 1.0, 0.5, 0.2044], ["C", 0.15, 0.05, 0.1703], ["C", 0.45, 0.15, 0.1703], ["C", 0.35, 0.45, 0.1703], ["C", 0.65, 0.55, 0.1703], ["C", 0.55, 0.85, 0.1703], ["C", 0.85, 0.95, 0.1703], ["C", 0.75, 0.25, 0.1703], ["C", 0.05, 0.35, 0.1703], ["C", 0.95, 0.65, 0.1703], ["C", 0.25, 0.75, 0.1703], ["Si", 0.0, 0.0, 0.1363], ["Si", 0.3, 0.1, 0.1363], ["Si", 0.2, 0.4, 0.1363], ["Si", 0.5, 0.5, 0.1363], ["Si", 0.4, 0.8, 0.1363], ["Si", 0.7, 0.9, 0.1363], ["Si", 0.6, 0.2, 0.1363], ["Si", 0.9, 0.3, 0.1363], ["Si", 0.8, 0.6, 0.1363], ["Si", 0.1, 0.7, 0.1363], ["C", 0.25, 0.25, 0.1022], ["C", 0.35, 0.95, 0.1022], ["C", 0.45, 0.65, 0.1022], ["C", 0.55, 0.35, 0.1022], ["C", 0.65, 0.05, 0.1022], ["C", 0.75, 0.75, 0.1022], ["C", 0.85, 0.45, 0.1022], ["C", 0.95, 0.15, 0.1022], ["C", 0.05, 0.85, 0.1022], ["C", 0.15, 0.55, 0.1022], ["Si", 0.1017, 0.201, 0.0702], ["Si", 0.201, 0.8954, 0.0674], ["Si", 0.2963, 0.6003, 0.0652], ["Si", 0.3988, 0.2981, 0.0689], ["Si", 0.5031, 0.9965, 0.0671], ["Si", 0.6015, 0.7019, 0.0665], ["Si", 0.6995, 0.402, 0.0693], ["Si", 0.7981, 0.1029, 0.07], ["Si", 0.8964, 0.8022, 0.0676], ["Si", 0.0009, 0.5028, 0.067], ["C", 0.153, 0.0526, 0.0376], ["C", 0.452, 0.1502, 0.0356], ["C", 0.3447, 0.4412, 0.0331], ["C", 0.6488, 0.547, 0.034], ["C", 0.5597, 0.8499, 0.0295], ["C", 0.85, 0.9586, 0.0358], ["C", 0.7489, 0.2528, 0.0363], ["C", 0.0533, 0.3481, 0.0351], ["C", 0.9412, 0.6547, 0.0294], ["C", 0.2471, 0.749, 0.0286], ["Si", 0.9999, 0.0208, 0.0066], ["Si", 0.3046, 0.0884, 0.0037], ["Si", 0.2046, 0.3673, 0.9986], ["Si", 0.4953, 0.496, 0.0022], ["Si", 0.423, 0.801, 0.9882], ["Si", 0.7065, 0.9307, 0.9978], ["Si", 0.5978, 0.2101, 0.003], ["Si", 0.9024, 0.2929, 0.0051], ["Si", 0.792, 0.5785, 0.9964], ["Si", 0.0849, 0.7302, 0.9969], ["O", 0.0141, 0.1787, 0.5917], ["O", 0.7848, 0.8633, 0.9573], ["Ti", 0.9971, 0.8763, 0.9146], ["O", 0.9459, 0.0428, 0.8957], ["Ti", 0.6681, 0.5388, 0.592], ["Ti", 0.7591, 0.0668, 0.775], ["O", 0.702, 0.1485, 0.6646], ["Ti", 0.6868, 0.9321, 0.6203], ["O", 0.0494, 0.6771, 0.9487], ["O", 0.8668, 0.9686, 0.6369], ["O", 0.7008, 0.347, 0.5998], ["Ti", 0.0436, 0.5178, 0.9169], ["O", 0.517, 0.8187, 0.9408], ["O", 0.1622, 0.8507, 0.89], ["O", 0.8827, 0.1046, 0.733], ["O", 0.957, 0.0472, 0.4587], ["O", 0.8987, 0.312, 0.6611], ["O", 0.149, 0.5573, 0.8738], ["O", 0.7998, 0.8986, 0.7956], ["O", 0.4561, 0.1546, 0.4316], ["Ti", 0.4767, 0.8461, 0.5265], ["O", 0.2583, 0.223, 0.9775], ["O", 0.7221, 0.6121, 0.9504], ["O", 0.3221, 0.4052, 0.5228], ["O", 0.4748, 0.5012, 0.5806], ["O", 0.6068, 0.6911, 0.7203], ["O", 0.0602, 0.7831, 0.6074], ["O", 0.1832, 0.354, 0.632], ["O", 0.8204, 0.6121, 0.7873], ["Ti", 0.2762, 0.7853, 0.6115], ["O", 0.3678, 0.6917, 0.8368], ["O", 0.528, 0.8434, 0.4337], ["Ti", 0.9899, 0.1135, 0.5114], ["O", 0.4251, 0.8288, 0.581], ["O", 0.9772, 0.6557, 0.4316], ["O", 0.0855, 0.4387, 0.5631], ["O", 0.6595, 0.8325, 0.5265], ["O", 0.8396, 0.2204, 0.5246], ["Ti", 0.5537, 0.7144, 0.667], ["O", 0.7478, 0.4207, 0.7212], ["O", 0.6584, 0.7147, 0.8548], ["O", 0.7463, 0.5994, 0.4546], ["O", 0.9388, 0.6896, 0.5259], ["O", 0.6458, 0.0578, 0.58], ["O", 0.619, 0.5311, 0.652], ["O", 0.2513, 0.7512, 0.4311], ["O", 0.527, 0.2999, 0.693], ["O", 0.5386, 0.473, 0.4583], ["O", 0.9516, 0.1555, 0.9793], ["O", 0.3439, 0.9532, 0.9772], ["Ti", 0.9034, 0.1279, 0.6775], ["O", 0.5924, 0.0726, 0.7482], ["O", 0.0483, 0.7529, 0.8138], ["Ti", 0.2386, 0.1544, 0.6345], ["O", 0.1653, 0.176, 0.5124], ["O", 0.8576, 0.4272, 0.9765], ["Ti", 0.6836, 0.2222, 0.5551], ["O", 0.5571, 0.3556, 0.9763], ["Ti", 0.5261, 0.592, 0.8425], ["Ti", 0.7815, 0.7277, 0.4955], ["O", 0.4264, 0.6762, 0.507], ["Ti", 0.2887, 0.4345, 0.5783], ["O", 0.8849, 0.7682, 0.884], ["Ti", 0.8613, 0.7499, 0.8229], ["Ti", 0.7152, 0.4342, 0.9172], ["O", 0.3655, 0.1032, 0.6698], ["O", 0.8879, 0.5367, 0.6026], ["Ti", 0.0049, 0.351, 0.6103], ["O", 0.0412, 0.3473, 0.4311], ["O", 0.2183, 0.982, 0.6051], ["Ti", 0.6887, 0.3579, 0.6705], ["O", 0.7286, 0.2493, 0.9136], ["O", 0.1532, 0.4393, 0.9559], ["O", 0.6453, 0.0744, 0.9776], ["O", 0.3335, 0.2268, 0.5825], ["O", 0.9757, 0.9631, 0.5461], ["O", 0.7495, 0.2519, 0.431], ["O", 0.6678, 0.9738, 0.885], ["Ti", 0.1893, 0.7219, 0.8497], ["O", 0.3679, 0.7229, 0.6576], ["Ti", 0.3489, 0.1918, 0.526], ["Ti", 0.0245, 0.9721, 0.6001], ["O", 0.8801, 0.4683, 0.8925], ["Ti", 0.669, 0.806, 0.9114], ["Ti", 0.4976, 0.5043, 0.5131], ["O", 0.5552, 0.5095, 0.7927], ["Ti", 0.0208, 0.6243, 0.5722], ["O", 0.314, 0.4412, 0.4312], ["O", 0.7736, 0.168, 0.8223], ["O", 0.4357, 0.6278, 0.9777], ["O", 0.4047, 0.0174, 0.5144], ["O", 0.0833, 0.0954, 0.665], ["O", 0.0509, 0.8933, 0.9767], ["Ti", 0.5405, 0.1134, 0.6947], ["O", 0.231, 0.625, 0.5831], ["O", 0.1862, 0.0552, 0.4312], ["O", 0.6722, 0.7436, 0.6145], ["O", 0.542, 0.275, 0.5231], ["Ti", 0.7806, 0.1151, 0.878], ["O", 0.5663, 0.4725, 0.8855], ["Ti", 0.6828, 0.5564, 0.7539], ["O", 0.7791, 0.868, 0.4541], ["O", 0.5785, 0.9159, 0.6665], ["O", 0.6772, 0.5625, 0.5344]]}, "definitions": "The barrier for holes is the channel's valence edge less the insulator's, and that for electrons is the insulator's conduction edge less the channel's. By our own rule, the glass's valence edge passes over one filled level for every 20 anions, which in oxides usually puts it 0.2 to 0.7 eV under the highest, and with nitrogen can put it further. Its conduction edge passes over up to as many empty levels that are spread over fewer than ten atoms.", "run_times": ["r²SCAN and HSE06 on the channel's crystal in our DFT code (8 atoms): 9 s on 16 vCPUs (AMD EPYC).", "melt, quench and vibrations of the glass with PET-MAD, 6 runs (105 atoms): 1,273 to 3,228 s each on 4 vCPUs (AMD EPYC, Intel Xeon).", "r²SCAN relaxation of the glass in our DFT code, 6 runs (105 atoms): 143 to 1,404 s each on 16 vCPUs (AMD EPYC, Intel Xeon).", "levels of the glass in our DFT code, once with HSE06 and twice with dielectric-dependent PBE0, 6 runs (105 atoms): 282 to 732 s each on 16 vCPUs (AMD EPYC).", "melt and quench of the insulator on the channel with PET-MAD, 10 runs (234 atoms): 1,028 to 2,105 s each on 16 vCPUs (AMD EPYC, Intel Xeon).", "r²SCAN relaxation of the stack in our DFT code, 10 runs (234 atoms): 140 to 451 s each on 16 vCPUs (Intel Xeon)."]}